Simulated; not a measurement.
{"formula": "Zr2O", "space_group": "P4_2/mnm", "property": "orbital make-up of the electronic states", "method": {"name": "r²SCAN, with Löwdin's projections of the states", "program": "our DFT code", "known_error": "In our tests on 61 crystals, our DFT code and VASP agreed within 0.05 eV on a centre and 1 point on a share nine times in ten, but another choice of orbitals often changes a share by 10 to 60% of itself, and typically moves a centre by 0.1 eV, or by 0.3 for an early metal's d and 0.7 for a metal's p."}, "notes": ["Our DFT code projects the states on free atoms' orbitals, made orthogonal by Löwdin's method, and our own script averages over energy, so counts and shares are approximate.", "A shell's centre is the mean energy of the middle 80% of its filled states, over all its element's atoms, and its marks are the means around their 10% and 90% points. Its count includes its share of the bonds, so a formally empty shell has one too.", "What a shell has below the lowest energy that is counted, as in the 2s bands of N, O and F, is left out, so its count can be short.", "Energies are from the Fermi level, and states are counted down to −12 eV. A shell may have gaps between its marks, so its centre is a mean and needn't be a level. Weight in a distant band can pull a mark far out, and the centre too.", "Densities of states are of both spins, and are converged to about 5%, except beside narrow peaks and in dips. Those at the Fermi level are averaged over about 0.1 eV, so beside a steep edge they take in its tail.", "The rest of the states lies in shells that aren't named, such as most elements' outer s, or in no orbital, as between the atoms. Most metals' empty p shells aren't projected on, so their neighbours' counts and shares take in part of that weight."], "structure": {"cell": {"a": 5.406, "c": 3.29}, "sites": [["Zr", "4f", 0.2889, 0.2889, 0], ["O", "2a", 0, 0, 0]], "relaxed_in": "r²SCAN", "starting_structure": "a calculated one from the Alexandria database"}, "values": {"filled_shells": {"Zr 4d": {"electrons_per_atom": 2.9, "centre_eV": -2.18, "lower_mark_eV": -7.3, "upper_mark_eV": -0.5}, "O 2p": {"electrons_per_atom": 4.8, "centre_eV": -7.28, "lower_mark_eV": -8.1, "upper_mark_eV": -6.1}}, "states_at_the_fermi_level_per_eV_per_atom": 0.45, "mean_states_per_eV_per_atom_in_ranges_from_the_fermi_level": {"−1.5 to 0 eV": 0.59, "−0.3 to 0 eV": 0.42, "0 to 0.3 eV": 0.55, "0 to 1.5 eV": 0.53}, "shares_at_the_fermi_level_percent": {"Zr 4d": 86, "O 2p": 5, "the rest": 10}, "states_at_the_fermi_level_per_eV_per_atom_of_its_element": {"Zr 4d": 0.57, "O 2p": 0.064}}, "ground_state": {"method": "r²SCAN", "program": "our DFT code", "energy_above_hull_meV_per_atom": 58, "magnetic_order": "none"}, "notes_on_the_results": {"notes": ["Within 1.5 eV of the Fermi level the density of states, per eV and atom and averaged over about 0.1 eV, is highest (1.15) at the lower end of that range. Within 1.5 eV of the Fermi level it is lowest (0.16) at +1.10 eV.", "The remaining notes are on the crystal's structure and ground state.", "The crystal lies 58 meV per atom above another structure of this formula, one from OQMD in space group P-31m."]}, "run_times": {"this_property": ["Our DFT code, r²SCAN single point with density of states (6 atoms, 539 k-points, 2,880-point k-mesh for the density of states): 25 s on 4 vCPUs (AMD EPYC)."]}}